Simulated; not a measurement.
{"formula": "HgTiO3", "space_group": "R-3c", "property": "infrared spectrum", "method": {"name": "r²SCAN, from the harmonic vibrations at Γ and the Born charges", "program": "dft", "known_error": "In our tests of r²SCAN on 200 measured infrared and Raman lines of 41 crystals, half of the frequencies were within 1.6% and nine in ten within 7%, soft ones worst, but no intensity was compared with a measurement."}, "notes": ["By symmetry, the optical modes are A1g + 4Eg, seen in Raman spectra alone; 3A2u + 5Eu, seen in infrared spectra alone; and 2A1u + 3A2g, seen in neither.", "Only a few kinds of bond are examined in naming a mode's motion, so it may also stretch others.", "The lines are at their harmonic, transverse frequencies, and a negative one is imaginary. Stability away from Γ wasn't calculated. Intensities are areas, averaged over directions and for a mole of the formula as it's written. A relative one has the largest as 100, and is null where symmetry forbids the line. Brackets give the direction of the field that is absorbed. Only the main shares of the kinetic energy are given.", "The values leave out spin–orbit coupling.", "The remaining notes are on the crystal's structure and ground state.", "The measured crystal that matches it was made under high pressure, and may be only metastable at normal pressure.", "A real form can lie above another if it is made at high pressure or temperature. DFT can also misrank two forms, as r²SCAN puts rutile above anatase, and hcp Co above bcc.", "The gap in r²SCAN is typically 20 to 30% too narrow, by our tests."], "caution": "Some of these results are doubtful; see the notes after them.", "structure": {"cell": {"a": 5.385, "c": 13.64}, "sites": [["Hg", "6a", 0, 0, 0.25], ["Ti", "6b", 0, 0, 0], ["O", "18e", 0.4166, 0, 0.25]], "relaxed_in": "r²SCAN", "starting_structure": "a measured one from the Crystallography Open Database"}, "values": {"infrared_active_lines": 8, "strongest_line_cm-1": null, "as_calculated_for_the_unstable_structure": {"strongest_line_cm-1": null, "its_intensity_km_per_mol": null, "total_intensity_km_per_mol": 11182, "highest_polar_longitudinal_frequency_cm-1": 678, "lines": [{"frequency_cm-1": -161, "symmetry": "A2u (∥ c)", "relative_intensity": 56, "raman_active": false, "kinetic_energy": "O 57%, Ti 43%", "motion": "stretches Ti–O"}, {"frequency_cm-1": -96, "symmetry": "Eu (⊥ c)", "relative_intensity": 100, "raman_active": false, "kinetic_energy": "Ti 55%, O 45%", "motion": "stretches Ti–O"}, {"frequency_cm-1": 67, "symmetry": "A2g", "relative_intensity": null, "raman_active": false, "kinetic_energy": "Hg 100%"}, {"frequency_cm-1": 94, "symmetry": "A2u (∥ c)", "relative_intensity": 0, "raman_active": false, "kinetic_energy": "Ti 40%, Hg 32%, O 28%"}, {"frequency_cm-1": 95, "symmetry": "Eg", "relative_intensity": null, "raman_active": true, "kinetic_energy": "Hg 78%, O 22%"}, {"frequency_cm-1": 126, "symmetry": "Eg", "relative_intensity": null, "raman_active": true, "kinetic_energy": "O 79%, Hg 21%"}, {"frequency_cm-1": 141, "symmetry": "Eu (⊥ c)", "relative_intensity": 5, "raman_active": false, "kinetic_energy": "O 44%, Ti 29%, Hg 27%"}, {"frequency_cm-1": 242, "symmetry": "Eu (⊥ c)", "relative_intensity": 13, "raman_active": false, "kinetic_energy": "O 94%"}, {"frequency_cm-1": 352, "symmetry": "Eu (⊥ c)", "relative_intensity": 3, "raman_active": false, "kinetic_energy": "Ti 96%"}, {"frequency_cm-1": 364, "symmetry": "A1u", "relative_intensity": null, "raman_active": false, "kinetic_energy": "Ti 100%"}, {"frequency_cm-1": 375, "symmetry": "A1g", "relative_intensity": null, "raman_active": true, "kinetic_energy": "O 100%"}, {"frequency_cm-1": 383, "symmetry": "A2g", "relative_intensity": null, "raman_active": false, "kinetic_energy": "O 100%"}, {"frequency_cm-1": 403, "symmetry": "A1u", "relative_intensity": null, "raman_active": false, "kinetic_energy": "O 100%"}, {"frequency_cm-1": 428, "symmetry": "A2u (∥ c)", "relative_intensity": 6, "raman_active": false, "kinetic_energy": "O 99%", "motion": "stretches Ti–O"}, {"frequency_cm-1": 435, "symmetry": "Eg", "relative_intensity": null, "raman_active": true, "kinetic_energy": "O 100%", "motion": "stretches Ti–O"}, {"frequency_cm-1": 460, "symmetry": "Eg", "relative_intensity": null, "raman_active": true, "kinetic_energy": "O 99%"}, {"frequency_cm-1": 487, "symmetry": "Eu (⊥ c)", "relative_intensity": 7, "raman_active": false, "kinetic_energy": "O 98%", "motion": "stretches Ti–O"}, {"frequency_cm-1": 759, "symmetry": "A2g", "relative_intensity": null, "raman_active": false, "kinetic_energy": "O 100%", "motion": "stretches Ti–O"}]}}, "ground_state": {"method": "r²SCAN", "program": "dft", "energy_above_hull_meV_per_atom": 73, "magnetic_order": "none"}, "notes_on_the_results": {"notes": ["The mode at 96i cm⁻¹ would give the strongest line if its frequency were real. No line or strength counts as a value, since the structure is unstable.", "The Born charges, as means over directions and each element's atoms, are 2.87 for Hg, 7.30 for Ti and −3.39 for O. A line's dipole needn't follow from the mean Born charges, since their principal values run from −5.70 to −1.91 for O.", "An imaginary frequency means that in r²SCAN the crystal would distort along that vibration. Moving the atoms along the vibration at 161i cm⁻¹ would lower the space group to R3c.", "The remaining notes are on the crystal's structure and ground state.", "Another structure of this formula, one built by analogy with a form of CdTiO₃, in space group R-3, lies 19 meV per atom below the crystal."]}, "run_times": {"this_property": ["r²SCAN DFPT Γ-point phonons, permittivity and Born charges with their ground state (10 atoms, 5×5×5 k-mesh, further k-points of its own for the field's response): 25 s on 16 vCPUs (AMD EPYC)."]}}